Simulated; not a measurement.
{"formula": "Ge2SiAs3", "space_group": "C2/m", "property": "point defect", "of": {"defect": "As vacancy", "site": ["As", "4i", 0.3428, 0, 0.9547]}, "method": {"name": "HSE06 supercell at one k-point, with the atoms held where r²SCAN+rVV10 left them after a search in PBEsol, and corrected for its size", "program": "VASP 6.6.1, with our DFT code for the band gap and the permittivities, our DFT code for the step to the valence-band top, and pydefect 0.10.1 for the correction", "known_error": "This sort of defect wasn't checked systematically, but donors' levels deeper than 0.1 eV were 0.3 eV from measured ones on average, and anion vacancies' 0.5 eV. Any check of this hybrid's levels against measurement, here or in the notes, used r²SCAN's step from the supercell's highest filled level to the valence-band top. None was repeated with the hybrid's own step, which is used here. That step is calculated in our DFT code, and is taken to be the same in VASP."}, "notes": ["Charges from +3 to −3 were calculated, in a supercell of 48 atoms whose images lie 9.8 Å apart. There, at one mean-value k-point, away from Γ, VASP relaxed 23 defect structures with PBEsol, and then, with r²SCAN+rVV10, the best at each charge that the defect held. A relaxation stops, often at its first step in the second functional, once it is predicted to gain under 4 meV more in the first or 8 meV in the second, and that gain is counted. One that runs out of steps may have up to 50 meV left. The size correction (after Kumagai and Oba) uses a static permittivity of 10.0 to 13.4 by axis. Of three sites it is on the one that is lowest at a charge of +1, by 0.02 and 0.43 eV in PBEsol. Its other charges were started only there, and on another site its levels may differ."], "caution": "Some of these results are doubtful; see the notes after them.", "values": {"host_band_gap_eV": 1.1, "stable_charges": [0, -1, -2], "transition_levels": [{"charges": "0/-1", "above_valence_band_eV": 0.43, "below_conduction_band_eV": 0.67}, {"charges": "-1/-2", "above_valence_band_eV": 0.92, "below_conduction_band_eV": 0.18}]}, "structure": {"cell": {"a": 16.115, "b": 3.741, "c": 9.607, "beta": 104.11}, "sites": [["Ge", "4i", 0.0685, 0, 0.0895], ["Ge", "4i", 0.2598, 0, 0.7049], ["Si", "4i", 0.371, 0, 0.5799], ["As", "4i", 0.0385, 0, 0.3313], ["As", "4i", 0.3406, 0, 0.3256], ["As", "4i", 0.3428, 0, 0.9547]], "relaxed_in": "r²SCAN+rVV10", "starting_structure": "a calculated one, made by putting other elements into a structure from the Materials Project or the Crystallography Open Database and relaxing it with the learned potential PET-OMat"}, "ground_state": {"method": "r²SCAN+rVV10", "program": "our DFT code", "energy_above_hull_meV_per_atom": 4, "magnetic_order": "none"}, "notes_on_the_results": {"notes": ["VASP then ran HSE06 on five of the defect's structures and on the perfect cell, with the atoms held. Those are the states that were stable in r²SCAN or might become so, and the hybrid hasn't tested any other charge. The valence-band top is the perfect cell's highest level, moved by HSE06's own step from its k-point to the true top, and the gap of 1.1 eV is HSE06's by our DFT code. The step from the perfect cell's highest filled level to the valence-band top is 0.62 eV, by two HSE06 runs in our DFT code on r²SCAN+rVV10's structures: the perfect supercell at its one k-point, and the crystal's own cell on a k-mesh. Having only one k-point shifts that level, usually downwards through the exact exchange, and counting the step from it cancels that error.", "As the Fermi level rises through the gap, the defect's charge goes from 0 to −1, then −2. (0/−1) lies 0.43 eV above the valence-band top and 0.67 eV below the conduction-band bottom. (−1/−2) lies 0.92 eV above the valence-band top and 0.18 eV below the conduction-band bottom. No positive state was found to be stable in the gap (though the crossing (+1/0) lies only 0.01 eV inside the valence band).", "Counting from the valence-band top, the study from r²SCAN+rVV10's energies, in the same gap, has (0/−1) at 0.36 eV; (−1/−2) at 0.83 eV.", "At a charge of 0, with one unpaired electron and 48% of the atoms' spin on one Ge, its 3 nearest Ge (at first 2.45 Å away) move by up to 0.2 Å inwards. At a charge of −1, its 3 nearest Ge (at first 2.45 Å away) move by 0.1 to 0.5 Å inwards, and 3 atoms have between them formed 2 Ge–Ge bonds of 2.78 to 2.85 Å. At a charge of −2, with one unpaired electron and 64% of the atoms' spin on two Ge and two As, its 3 nearest Ge (at first 2.45 Å away) move about 0.3 Å inwards.", "That near the conduction-band bottom, and at so high a charge, (−1/−2) may not lie in the gap at all, given the error of the correction for the cell's size.", "In r²SCAN another spin lay about as low at a charge of −1. The hybrid wasn't run with that spin, so such a charge may be more stable than it seems here.", "The remaining notes are on the crystal's structure and ground state.", "At its size, the gap in r²SCAN+rVV10 is typically 20 to 40% too narrow, by our tests, and can be under half the real one."]}, "run_times": {"this_property": ["Our DFT code, r²SCAN single point, 2 runs (12 atoms): 9 s (36 k-points) and 20 s (144 k-points) on 4 vCPUs (AMD EPYC).", "Our DFT code, r²SCAN single point with band energies (12 atoms, 96 k-points, bands at 140 k-points): 13 s on 16 vCPUs (AMD EPYC).", "Our DFT code, r²SCAN single point with band energies, 2 runs (12 atoms, 96 k-points): 17 s (bands at 14 k-points) and 18 s (bands at 15 k-points) on 4 vCPUs (AMD EPYC).", "Our DFT code, HSE06 single point with band energies (12 atoms, 60 k-points, bands at 6 k-points): 4.5 min on 16 vCPUs (Intel Xeon).", "Our DFT code, r²SCAN single point with band energies (12 atoms, 81 k-points, bands at 4 k-points): 16 s on 4 vCPUs (Intel Xeon).", "Our DFT code, r²SCAN DFPT Γ-point phonons, permittivity and Born charges with their ground state (12 atoms, 96 k-points, 432-point k-mesh for the density and further k-points of its own for the field's response): 5.2 min on 16 vCPUs (Intel Xeon).", "pydefect, finite-size charge corrections, 29 runs: 2 to 4 s each on 4 vCPUs, summing to 68 s.", "Our DFT code, HSE06 single point of the perfect supercell for the step to the valence-band top (48 atoms, 1 k-point): 13 s on 16 vCPUs (Intel Xeon).", "Our DFT code, HSE06 single point with band edges for the step to the valence-band top (12 atoms, 84 k-points): 20 s on 16 vCPUs (Intel Xeon).", "Its runs, timed or not, include those on the perfect crystal, and the semilocal search for the defect's structures."]}}